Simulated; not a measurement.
{"material": "amorphous SiO₂/largely crystalline HfO₂ with an oxide layer of 75% Sn and 25% Mg", "family": "dipole layers between amorphous silica and largely crystalline hafnia", "design": {"dopant": "Sn", "codopant": "Mg", "share": 25}, "added_cations_1e14_per_cm2": {"Mg": 1.81, "Sn": 5.44}, "method": "Learned potentials made this structure. NEP89 quenched the two films, and PET-MAD relaxed them, and then, with every mass set to 25 u, melted the middle of the stack at 5000 K, held it at 3200 K for 4.5 ps, cooled it to 1400 K in 9 ps and then to 100 K, and relaxed it. r²SCAN at 500 eV (PAW, Γ point, dipole correction) then relaxed it for up to 12 steps, towards 0.12 eV/Å. Atoms tagged 0 stayed where the potentials put them, and those tagged 2 moved as one body. The undoped stacks' and crystalline oxides' values were calculated beforehand in the DFT code, with the same PAW files. A threshold shift is the vacuum step of a blank, which is the same stack with a layer of HfO₂, less this stack's.", "check_against_measurements": "This method missed its check: for six elements, differences between mean shifts were 0.32 V off, where 0.25 was allowed and predicting no change gives 0.44. That supports a large change's direction, and not its size. The other quantities are unchecked. No measured shift was compared for Sn.", "limits": "There is no silicon channel, gate metal or fixed charge, and the layer was put at the interface by hand. The potentials have no explicit long-range electrostatics. PET-MAD's energies favour large dipoles more than r²SCAN's do, so it probably exaggerates differences between layers. The slab's free faces can set its gap. The melt's height is fixed by an assumed volume for each oxide, which the added thickness mostly repeats.", "note": "This is one small glass. Its step scatters from glass to glass by 0.6 to 1.2 V, depending on the layer, so only the mean of many is a prediction. A state's shares are as the DFT code divides it among the atoms, and another division would give other shares.", "zero_of_the_shifts": "The blank only adds HfO₂ to HfO₂, which should shift nothing, yet its vacuum step lies 0.26 ± 0.05 V from that of the stack with no layer, for an unknown cause. So the zero of these shifts is unsure by about that much, and those from the blank were mostly more negative than the measured ones. This layer's mean shift is negative from the blank and positive from the stack with no layer, so the calculation doesn't show which way it moves a threshold.", "threshold_shift_of_all_cells_V": {"mean": -0.098, "standard_error": 0.077, "cells": 116, "mean_from_the_stack_with_no_layer": 0.179}, "r2SCAN": {"vacuum_step_hafnia_less_silica_eV": -1.146, "slab_gap_eV": 3.17, "highest_filled_state_shares": {"O": 0.94, "Si": 0.0, "Hf": 0.04, "Sn": 0.02, "Mg": 0.0}, "lowest_empty_state_shares": {"O": 0.6, "Si": 0.02, "Hf": 0.1, "Sn": 0.28, "Mg": 0.0}, "threshold_shift_V": -0.237, "largest_force_left_eV_per_angstrom": 0.064, "dopants": {"Mg": {"effective_coordination_number": 3.88, "oxygen_bond_angstrom": 1.991, "share_of_its_oxygens_on_Si": 0.4, "share_of_its_oxygens_on_Hf": 0.5}, "Sn": {"effective_coordination_number": 4.85, "oxygen_bond_angstrom": 2.018, "share_of_its_oxygens_on_Si": 0.16, "share_of_its_oxygens_on_Hf": 0.76}}, "Si_O_Si_bridges": 44, "oxygens_on_one_Si": 8, "O_O_bonds": 0}, "structure_from_the_learned_potentials": {"cell_angstrom": [10.5, 10.5, 29.0], "elements": "O O O O O O O O Si O Si O O O Si O Si O O Si O Si O O Si Si Si O O O Si O O O Si O Si O O O Si O O O O O O O O Si Si Si Si O Si O O O O Si O O Si O Si O Si O O O Si Si Hf O O Hf Hf O O O O Hf O O O O O Hf O Hf O O O O Hf O O Hf O Hf O Hf O O O O O O Hf O O O O Hf Hf Hf O Hf O O Hf O O O Hf O Hf O O O Hf Hf O O Hf O Hf O O O Hf O Hf O O O O O Sn O O O O Sn Mg Sn Mg Sn O O O O O O Sn Sn", "tags": "0010101011011011001010000001111001010101011010001010001011110011101010112121222212122121111211212112121222112222121121221121221221221121111212111111111111111111111111", "positions_angstrom": [[5.346, 7.885, 5.539], [6.791, 5.822, 5.94], [6.216, 0.709, 10.188], [0.037, 2.566, 6.755], [4.652, 5.122, 11.125], [3.437, 4.273, 8.174], [8.43, 10.38, 15.159], [1.665, 0.792, 5.787], [3.793, 8.698, 11.375], [8.652, 10.348, 10.127], [1.586, 2.216, 6.549], [7.082, 4.941, 9.776], [10.397, 8.779, 10.972], [2.336, 8.826, 7.286], [7.24, 10.247, 9.391], [1.812, 3.211, 10.129], [7.77, 0.373, 6.388], [4.191, 5.452, 5.916], [9.512, 5.65, 13.036], [1.474, 7.513, 7.762], [4.999, 1.753, 12.26], [8.383, 5.905, 6.209], [7.542, 0.557, 7.983], [5.347, 9.317, 7.736], [9.937, 8.491, 5.999], [5.214, 8.133, 8.85], [2.143, 9.734, 5.924], [0.179, 3.557, 11.996], [4.506, 7.74, 12.462], [4.064, 8.05, 9.917], [9.841, 10.307, 11.195], [5.153, 6.782, 7.935], [8.458, 3.424, 8.075], [2.233, 1.966, 12.506], [2.932, 2.97, 8.989], [3.973, 10.277, 11.224], [5.375, 6.476, 6.338], [5.546, 6.063, 14.302], [8.534, 5.994, 7.834], [2.283, 8.301, 11.69], [9.028, 3.075, 6.577], [7.287, 1.584, 13.466], [9.596, 5.039, 10.163], [8.937, 9.77, 6.089], [1.004, 6.163, 11.489], [9.098, 7.178, 5.463], [3.725, 9.862, 5.483], [1.899, 6.135, 6.982], [9.291, 0.008, 12.684], [8.52, 4.809, 8.945], [5.918, 7.218, 13.175], [2.922, 4.879, 6.743], [5.168, 9.394, 6.107], [10.449, 7.977, 7.454], [8.683, 0.85, 13.92], [0.84, 8.941, 5.22], [6.638, 8.692, 9.557], [0.387, 1.032, 10.893], [5.671, 0.195, 16.166], [1.146, 2.396, 11.403], [6.382, 10.398, 5.674], [2.355, 1.893, 7.936], [1.053, 7.689, 10.857], [4.117, 2.143, 9.757], [6.178, 2.647, 13.037], [8.192, 1.866, 5.88], [4.799, 1.113, 10.776], [2.261, 3.598, 5.951], [1.521, 7.354, 9.347], [8.988, 4.465, 5.725], [10.23, 5.085, 11.704], [6.249, 5.102, 11.186], [4.016, 2.403, 23.355], [4.045, 4.298, 19.587], [2.728, 4.156, 23.725], [2.812, 2.463, 19.624], [1.351, 4.155, 22.255], [0.229, 9.405, 21.958], [8.009, 5.898, 21.764], [8.003, 9.4, 21.764], [6.908, 7.674, 20.09], [4.013, 9.403, 23.355], [4.069, 7.404, 19.396], [5.482, 5.904, 21.957], [5.167, 7.653, 23.776], [6.776, 4.113, 20.134], [2.755, 9.403, 21.772], [2.932, 9.232, 19.509], [0.02, 4.917, 15.768], [6.906, 9.206, 15.704], [9.373, 7.678, 19.859], [7.973, 7.652, 23.716], [4.905, 4.812, 16.65], [7.444, 4.195, 15.502], [1.35, 7.656, 22.256], [10.052, 9.505, 18.34], [2.722, 0.653, 23.726], [0.36, 7.612, 18.347], [1.582, 7.655, 20.117], [4.019, 5.903, 23.353], [9.585, 5.96, 18.124], [6.602, 4.154, 22.25], [6.924, 0.696, 20.092], [10.414, 7.656, 23.78], [5.169, 4.154, 23.777], [2.725, 7.656, 23.728], [1.447, 2.482, 18.174], [1.53, 4.132, 20.118], [9.262, 9.403, 23.347], [2.759, 5.907, 21.771], [0.231, 2.405, 21.959], [5.478, 9.405, 21.96], [2.016, 0.591, 19.978], [9.264, 2.404, 23.348], [1.517, 9.226, 15.571], [3.41, 1.539, 14.021], [5.165, 0.654, 23.779], [0.288, 4.315, 18.319], [7.972, 0.656, 23.712], [10.412, 0.654, 23.776], [2.878, 5.926, 19.711], [9.585, 2.73, 17.396], [7.975, 4.156, 23.725], [6.484, 8.549, 13.855], [6.595, 0.655, 22.247], [8.005, 2.412, 21.764], [8.422, 9.486, 19.643], [0.234, 5.906, 21.964], [10.416, 4.152, 23.778], [9.491, 0.987, 19.582], [1.348, 0.655, 22.254], [9.263, 5.902, 23.35], [9.359, 4.122, 19.771], [5.885, 7.694, 16.657], [6.598, 7.655, 22.246], [2.976, 10.233, 14.604], [5.602, 3.943, 18.385], [4.442, 2.098, 18.488], [2.082, 8.978, 17.737], [2.757, 2.401, 21.773], [8.178, 5.993, 19.63], [5.479, 2.405, 21.959], [8.166, 2.479, 19.68], [6.945, 2.418, 18.046], [5.145, 3.014, 14.24], [0.622, 0.359, 16.096], [6.755, 3.817, 12.121], [6.741, 6.479, 11.978], [9.232, 3.475, 15.527], [6.873, 5.6, 18.094], [7.29, 9.574, 17.984], [1.669, 5.829, 18.142], [0.44, 7.599, 16.379], [0.159, 0.908, 17.895], [3.172, 5.928, 12.074], [5.864, 0.651, 18.095], [5.706, 8.056, 18.575], [6.707, 5.977, 16.043], [4.703, 9.813, 18.948], [8.255, 7.176, 15.477], [0.611, 8.256, 14.035], [2.838, 2.837, 15.314], [9.683, 2.076, 14.284], [2.73, 5.494, 13.852], [3.907, 4.511, 14.965], [10.089, 6.699, 14.756]]}, "structure_after_r2SCAN": {"cell_angstrom": [10.5, 10.5, 29.0], "elements": "O O O O O O O O Si O Si O O O Si O Si O O Si O Si O O Si Si Si O O O Si O O O Si O Si O O O Si O O O O O O O O Si Si Si Si O Si O O O O Si O O Si O Si O Si O O O Si Si Hf O O Hf Hf O O O O Hf O O O O O Hf O Hf O O O O Hf O O Hf O Hf O Hf O O O O O O Hf O O O O Hf Hf Hf O Hf O O Hf O O O Hf O Hf O O O Hf Hf O O Hf O Hf O O O Hf O Hf O O O O O Sn O O O O Sn Mg Sn Mg Sn O O O O O O Sn Sn", "tags": "0010101011011011001010000001111001010101011010001010001011110011101010112121222212122121111211212112121222112222121121221121221221221121111212111111111111111111111111", "positions_angstrom": [[5.346, 7.885, 5.539], [6.791, 5.822, 5.94], [6.222, 0.674, 10.177], [0.037, 2.566, 6.755], [4.666, 5.139, 11.114], [3.437, 4.273, 8.174], [8.578, 10.46, 15.112], [1.665, 0.792, 5.787], [3.812, 8.738, 11.349], [8.68, 10.318, 10.074], [1.586, 2.216, 6.549], [7.059, 4.909, 9.703], [10.47, 8.796, 10.913], [2.336, 8.826, 7.286], [7.251, 10.224, 9.374], [1.805, 3.231, 10.103], [7.77, 0.373, 6.388], [4.191, 5.452, 5.916], [9.542, 5.616, 13.018], [1.474, 7.513, 7.762], [5.061, 1.743, 12.232], [8.383, 5.905, 6.209], [7.542, 0.557, 7.983], [5.347, 9.317, 7.736], [9.937, 8.491, 5.999], [5.214, 8.133, 8.85], [2.143, 9.734, 5.924], [0.181, 3.542, 11.956], [4.617, 7.825, 12.395], [4.045, 8.09, 9.886], [9.874, 10.301, 11.13], [5.153, 6.782, 7.935], [8.458, 3.424, 8.075], [2.286, 1.997, 12.436], [2.932, 2.97, 8.989], [3.915, 10.32, 11.166], [5.375, 6.476, 6.338], [5.665, 6.104, 14.12], [8.534, 5.994, 7.834], [2.346, 8.201, 11.692], [9.028, 3.075, 6.577], [7.349, 1.608, 13.42], [9.582, 5.043, 10.157], [8.937, 9.77, 6.089], [1.004, 6.144, 11.469], [9.098, 7.178, 5.463], [3.725, 9.862, 5.483], [1.899, 6.135, 6.982], [9.297, -0.011, 12.603], [8.52, 4.809, 8.945], [6.045, 7.262, 13.014], [2.922, 4.879, 6.743], [5.168, 9.394, 6.107], [10.449, 7.977, 7.454], [8.764, 0.879, 13.827], [0.84, 8.941, 5.22], [6.646, 8.672, 9.546], [0.416, 1.031, 10.846], [5.784, 0.242, 15.922], [1.161, 2.396, 11.367], [6.382, 10.398, 5.674], [2.355, 1.893, 7.936], [1.083, 7.666, 10.844], [4.136, 2.166, 9.748], [6.243, 2.672, 12.986], [8.192, 1.866, 5.88], [4.812, 1.118, 10.746], [2.261, 3.598, 5.951], [1.547, 7.324, 9.339], [8.988, 4.465, 5.725], [10.241, 5.066, 11.671], [6.261, 5.1, 11.115], [4.287, 2.433, 23.054], [4.292, 4.323, 19.352], [2.998, 4.186, 23.424], [3.016, 2.51, 19.339], [1.622, 4.185, 21.954], [0.499, 9.436, 21.657], [8.279, 5.928, 21.463], [8.274, 9.43, 21.462], [7.151, 7.711, 19.792], [4.284, 9.433, 23.054], [4.286, 7.458, 19.115], [5.752, 5.934, 21.656], [5.438, 7.683, 23.475], [7.044, 4.123, 19.839], [3.025, 9.434, 21.471], [3.151, 9.281, 19.248], [0.156, 4.868, 15.651], [7.032, 9.248, 15.509], [9.616, 7.735, 19.595], [8.243, 7.682, 23.415], [5.037, 4.894, 16.491], [7.552, 4.227, 15.273], [1.621, 7.686, 21.956], [10.179, 9.508, 17.941], [2.993, 0.684, 23.425], [0.598, 7.667, 18.089], [1.815, 7.677, 19.82], [4.289, 5.933, 23.052], [9.835, 6.032, 17.864], [6.873, 4.185, 21.949], [7.158, 0.736, 19.784], [10.684, 7.686, 23.479], [5.44, 4.184, 23.476], [2.995, 7.686, 23.427], [1.639, 2.495, 17.889], [1.773, 4.172, 19.813], [9.532, 9.433, 23.046], [3.029, 5.937, 21.47], [0.502, 2.436, 21.658], [5.748, 9.436, 21.659], [2.23, 0.633, 19.715], [9.534, 2.434, 23.047], [1.682, 9.248, 15.299], [3.501, 1.571, 13.919], [5.435, 0.685, 23.478], [0.522, 4.362, 17.971], [8.242, 0.686, 23.411], [10.682, 0.684, 23.475], [3.126, 5.95, 19.409], [9.729, 2.689, 17.188], [8.245, 4.187, 23.424], [6.704, 8.569, 13.65], [6.865, 0.685, 21.946], [8.276, 2.442, 21.463], [8.627, 9.504, 19.341], [0.505, 5.936, 21.662], [10.687, 4.183, 23.477], [9.73, 0.956, 19.314], [1.619, 0.685, 21.954], [9.534, 5.932, 23.049], [9.608, 4.156, 19.446], [5.993, 7.735, 16.412], [6.868, 7.685, 21.945], [3.158, 10.198, 14.333], [5.833, 3.972, 18.15], [4.652, 2.149, 18.22], [2.239, 9.088, 17.493], [3.027, 2.431, 21.472], [8.432, 6.032, 19.341], [5.75, 2.436, 21.658], [8.445, 2.506, 19.352], [7.154, 2.444, 17.752], [5.201, 3.077, 14.16], [0.853, 0.426, 15.793], [6.797, 3.824, 12.037], [6.816, 6.5, 11.803], [9.318, 3.482, 15.346], [7.106, 5.628, 17.829], [7.438, 9.582, 17.714], [1.93, 5.838, 17.839], [0.818, 7.518, 16.119], [0.375, 0.91, 17.604], [3.213, 6.006, 12.041], [6.061, 0.706, 17.841], [5.911, 8.125, 18.325], [6.843, 6.025, 15.821], [4.906, 9.882, 18.706], [8.432, 7.212, 15.37], [0.617, 8.334, 13.841], [2.907, 2.88, 15.216], [9.79, 2.104, 14.096], [2.776, 5.619, 13.837], [3.954, 4.558, 14.879], [10.238, 6.71, 14.628]]}, "run_times": ["melt and quench of 2 cells with the learned potential PET-MAD, 64 runs (166 atoms): 2,126 to 6,181 s each on 4 vCPUs (AMD EPYC, Intel Xeon).", "r²SCAN relaxation, 127 runs (166 atoms): 137 to 1,280 s each on 16 vCPUs (AMD EPYC, Intel Xeon).", "HSE06 single point, 4 runs (166 atoms): 487 to 764 s each on 16 vCPUs (AMD EPYC, Intel Xeon)."]}